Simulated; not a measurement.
{"formula": "ScZr2Ni2", "space_group": "C2/m", "property": "plasma frequency and Fermi velocity", "method": {"name": "r²SCAN", "program": "The DFT code and BoltzTraP2 26.3.1", "known_error": "In our tests on 28 metals, its plasma frequencies missed the measured ones by 13% in the median and were mostly too high, most of all in the magnets Fe and FeSn, at 1.7 and 2.6 times the measured."}, "notes": ["BoltzTraP2 interpolated the bands from 845 irreducible k-points. The sums over the Fermi surface are at 300 K, without spin–orbit coupling. The plasma frequency is Drude's, unscreened. All electrons are taken to have one mean free path λ, which isn't calculated. Correlations that make electrons heavier are left out."], "structure": {"cell": {"a": 12.834, "b": 3.275, "c": 9.042, "beta": 108.37}, "sites": [["Sc", "4i", 0.0951, 0, 0.1633], ["Zr", "4i", 0.3498, 0, 0.12], ["Zr", "4i", 0.3674, 0, 0.5041], ["Ni", "4i", 0.0319, 0, 0.6504], ["Ni", "4i", 0.2436, 0, 0.7229]], "relaxed_in": "r²SCAN", "starting_structure": "a calculated one, made by putting other elements into a structure from the Materials Project or the Crystallography Open Database and relaxing it with the learned potential PET-OMat"}, "values": {"plasma_frequency_eV": 2.45, "rms_fermi_velocity_1e5_m_per_s": 2.45, "resistivity_times_mean_free_path_1e-16_ohm_m2": 21.5, "lowest_plasma_frequency_eV": 1.88, "highest_plasma_frequency_eV": 3.25, "resistivity_times_mean_free_path_along_best_axis_1e-16_ohm_m2": 12.7, "resistivity_times_mean_free_path_along_worst_axis_1e-16_ohm_m2": 36.0}, "ground_state": {"method": "r²SCAN", "program": "dft", "energy_above_hull_meV_per_atom": 38, "magnetic_order": "none"}, "notes_on_the_results": {"notes": ["The plasma frequency is 3.25 eV along b, 1.99 at 7° from [10−1] and 1.88 at 13° from [101], with a root mean square of 2.45. On their own k-mesh, these sums have 0.69 states per eV and atom at the Fermi level.", "The resistivity times λ is 12.7 × 10⁻¹⁶ Ω m² along b, 30.6 at 18° from c and 36.0 at 18° from the normal to the bc plane, with a harmonic mean of 21.5."]}, "run_times": {"this_property": ["r²SCAN single point with band energies, 5 runs (10 atoms, 288 k-points): from 12 s (bands at 111 k-points) to 28 s (bands at 845 k-points) on 16 vCPUs, summing to 98 s.", "BoltzTraP2, band interpolation and Boltzmann transport, 3 runs (10 atoms, 9 bands): from 5 s (111 irreducible k-points) to 6 s (845 irreducible k-points) on 4 vCPUs, summing to 16 s.", "Together these used 27 vCPU-minutes."]}}